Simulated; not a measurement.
{"formula": "PbBi2CdO6", "space_group": "R3", "property": "Bader charges", "method": {"name": "r²SCAN, with Bader's analysis of the density", "program": "our DFT code", "known_error": "In our tests on over 100 crystals, our DFT code's and VASP's mean charges of an element differed by 0.01 e in the median, and by about 0.3 e at most, in perchlorates, where our DFT code's match a calculation with all the electrons."}, "notes": ["A Bader charge is not an oxidation state: in a salt it's usually smaller, and in an alloy it also counts how the atoms share the space.", "Our own script averages the atoms' charges, and gives any maximum of the density on a bond between two like atoms of a non-metal or metalloid to those atoms.", "The values leave out spin–orbit coupling.", "The remaining notes are on the crystal's structure and ground state.", "The gap of an oxide of Zn, Cd, In or tetravalent Sn in r²SCAN is often half the real one."], "values": {"mean_charges_e": {"Pb": 2.06, "Bi": 1.92, "Cd": 1.32, "O": -1.2}, "mean_basin_volumes_Å3": {"Pb": 14.8, "Bi": 19.5, "Cd": 15.1, "O": 14.0}}, "structure": {"cell": {"a": 5.972, "c": 14.832}, "sites": [["Pb", "3a", 0, 0, 0], ["Bi", "3a", 0, 0, 0.214], ["Bi", "3a", 0, 0, 0.7139], ["Cd", "3a", 0, 0, 0.4908], ["O", "9b", 0.0293, 0.749, 0.1082], ["O", "9b", 0.0301, 0.4177, 0.276]], "relaxed_in": "r²SCAN", "starting_structure": "a calculated one from the Alexandria database"}, "ground_state": {"method": "r²SCAN", "program": "our DFT code", "energy_above_hull_meV_per_atom": 23, "magnetic_order": "none"}, "run_times": {"this_property": ["Our DFT code, r²SCAN single point with Bader charges (10 atoms, 320 k-points): 38 s on 4 vCPUs (Intel Xeon)."]}}